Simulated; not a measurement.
{"formula": "C10H12N2OS2", "space_group": "P-1", "property": "band gap", "method": {"name": "HSE06, without phonons or spin–orbit coupling, but for the values that name the coupling", "program": "dft", "known_error": ""}, "notes": ["Coordinates of k are in the reciprocal axes of the conventional cell."], "values": {"band_gap_eV": 3.1, "gap_type": "indirect", "valence_top_at": "zone-boundary point k = (0.5, 0.5, 0.5)", "conduction_bottom_at": "zone-boundary point k = (0, 0, 0.5)", "least_direct_gap_eV": 3.26, "least_direct_gap_at": "zone-boundary point k = (0.5, −0.5, 0)", "band_gap_with_spin_orbit_eV": 3.1}, "structure": {"cell": {"a": 4.543, "b": 11.183, "c": 11.675, "alpha": 66.56, "beta": 86.38, "gamma": 91.37}, "sites": [["C", "2i", 0.0237, 0.3038, 0.1055], ["C", "2i", 0.0728, 0.1535, 0.3179], ["C", "2i", 0.0899, 0.3445, 0.5712], ["C", "2i", 0.1271, 0.7795, 0.64], ["C", "2i", 0.1552, 0.1952, 0.1893], ["C", "2i", 0.1756, 0.627, 0.8533], ["C", "2i", 0.1751, 0.1298, 0.7844], ["C", "2i", 0.2474, 0.6673, 0.725], ["C", "2i", 0.3708, 0.1316, 0.14], ["C", "2i", 0.459, 0.5148, 0.2419], ["H", "2i", 0.0781, 0.3339, 0.0058], ["H", "2i", 0.1466, 0.6778, 0.4053], ["H", "2i", 0.137, 0.3855, 0.47], ["H", "2i", 0.1711, 0.0687, 0.384], ["H", "2i", 0.1703, 0.4122, 0.6097], ["H", "2i", 0.1917, 0.8109, 0.541], ["H", "2i", 0.2359, 0.9674, 0.9419], ["H", "2i", 0.2729, 0.5433, 0.9207], ["H", "2i", 0.3219, 0.4972, 0.1759], ["H", "2i", 0.3238, 0.5518, 0.2995], ["H", "2i", 0.3611, 0.4126, 0.8084], ["H", "2i", 0.4206, 0.1732, 0.0382], ["O", "2i", 0.4283, 0.6036, 0.6745], ["N", "2i", 0.3017, 0.0182, 0.8481], ["N", "2i", 0.4985, 0.0302, 0.2113], ["S", "2i", 0.0637, 0.8065, 0.143], ["S", "2i", 0.2872, 0.1974, 0.6247]], "relaxed_in": "r²SCAN+rVV10", "starting_structure": "a measured one from the Crystallography Open Database"}, "ground_state": {"method": "r²SCAN+rVV10", "program": "dft", "energy_above_hull_meV_per_atom": 236, "band_gap_eV": 2.42, "magnetic_order": "none"}, "notes_on_the_results": {"notes": ["Spin–orbit coupling doesn't change the gap in r²SCAN on this structure, and so is taken not to change HSE06's.", "The remaining notes are on the crystal's structure and ground state.", "Its volume ends 7% smaller than in the measured structure from which it began. The calculation leaves out thermal and zero-point expansion."]}, "run_times": {"this_property": ["HSE06 single point with band energies (54 atoms, 20 k-points, bands at 6 k-points): 64 s on 32 vCPUs (Intel Xeon).", "r²SCAN single point, 2 runs (54 atoms): 8 s (20 k-points) and 23 s (72 k-points) on 16 vCPUs.", "r²SCAN single point with band energies, 2 runs (54 atoms, 20 k-points): 20 s (bands at 51 k-points) and 23 s (bands at 108 k-points) on 16 vCPUs (AMD EPYC).", "r²SCAN+SOC single point with band energies (54 atoms, 20 k-points, with a search for the band edges over many further k-points): 29 s on 16 vCPUs (AMD EPYC).", "Together these used 62 vCPU-minutes.", "Of these, the runs added for a study of the band edges with spin–orbit coupling (methods run: r²SCAN, r²SCAN+SOC) used 27 vCPU-minutes.", "A calculation may also rest on runs that weren't added for it."]}}